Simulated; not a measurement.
{"material": "amorphous Al₀.₇Zr₀.₃O₁.₄₁N₀.₁₆ on GaN", "family": "amorphous insulators on GaN and silicon carbide", "design": {"channel": "GaN", "host": "Al", "guest": "Zr", "share": 0.3, "nitrogen": 0.1}, "what": "one periodic stack of amorphous Al₀.₇Zr₀.₃O₁.₄₁N₀.₁₆ and GaN(0001), with two interfaces", "formula": "Al32Ga120Zr14H18N128O73", "method": "Quenched from the melt with the learned potential PET-MAD, and partly relaxed in r²SCAN with the channel's inner planes held. The barriers use this stack's line-up, HSE06 edges for the channel, and dielectric-dependent PBE0 edges for the vibrating glass. The channel is two mirrored halves, whose backs are capped with hydrogen and face each other across a gap.", "check_against_measurements": {"summary": "Barriers for holes were compared with 18 photoemission values from three groups, mostly of simple oxides on GaN. A change of insulator within one group's values was 0.63 eV off, against 1.03 eV for predicting no change, but among the metal oxides alone it was hardly better than predicting no change. Barriers for electrons failed the same check (1.6 eV off, no better than no change), and oxynitrides, the interface's own dipole and the other properties are unchecked.", "properties": {"barrier for holes": {"bar": "missed, with an error in a change of 0.63 eV, where 0.5 was allowed and predicting no change gives 1.03", "least_change_taken_as_resolved": "0.65 eV"}}, "failed": {"barrier for electrons": "an error in a change of 1.63 eV, against a bar of 0.50 and 1.60 for predicting no change"}}, "known_limit": "Against 12 measured cases on GaN and SiC, ten of this method's conduction edges were within about 0.8 eV, as often high as low. MgO's was about 3 eV too low, and that of an oxide of Al and Ti 1.5 eV too high. So a change in the barrier for electrons between insulators was no better than predicting none.", "caveats": ["By our own rule, a cell is partly crystallised if its cations' strongest Bragg peak is over half a perfect crystal's. Glassy ones have 0.15 to 0.4 of it, and some lie between.", "The hybrid's gaps of these glasses can miss those of real films by about 2 eV either way. Silica's is 9.9 eV against a measured 8.9 (Afanas'ev and Stesmans, 2000), and MgO's barriers on GaN are 2.3 eV for holes and 0.1 for electrons, against a measured 1.2 and 2.8 (Supardan and colleagues, 2019)."], "against_photoemission": "This very pair wasn't compared. In the check's Al₂O₃ on GaN, the insulator's conduction edge over the channel's valence edge is 0.13 eV above the median of 3 series of measurements (whose values span 0.8 eV), and the barrier for holes is within 0.1 eV of the median of 2 series of measurements (whose values span 0.8 eV). Nitrogen moves the valence edge, and this design may miss by another amount.", "quench_ps": 13.8, "partly_crystallised": false, "strongest_bragg_peak_of_the_cations": 0.232, "barriers_ev": {"electrons": 2.047, "holes": 0.815}, "r2scan_gap_at_one_k_point_ev": 0.946, "largest_force_left_ev_angstrom": 0.079, "structure_from_learned_potential": {"lattice_angstrom": [[9.567, 5.524, 0.0], [-9.567, 5.524, 0.0], [0.0, 0.0, 45.959]], "sites_fractional": [["Ga", 0.9961, 0.5, 0.6105], ["Ga", 0.1662, 0.8354, 0.6067], ["Ga", 0.9981, 0.9955, 0.6085], ["Ga", 0.1653, 0.3376, 0.6098], ["Ga", 0.3336, 0.6747, 0.6126], ["Ga", 0.3327, 0.1748, 0.6088], ["Ga", 0.4989, 0.5074, 0.6136], ["Ga", 0.6679, 0.8365, 0.6106], ["Ga", 0.4968, 0.0048, 0.6082], ["Ga", 0.6714, 0.3406, 0.609], ["Ga", 0.8333, 0.6662, 0.6117], ["Ga", 0.8346, 0.166, 0.6103], ["N", 0.1658, 0.6651, 0.5967], ["N", 0.3312, 0.007, 0.5947], ["N", 0.1634, 0.1686, 0.5967], ["N", 0.3328, 0.5069, 0.5976], ["N", 0.5006, 0.8378, 0.5969], ["N", 0.5024, 0.342, 0.5966], ["N", 0.6665, 0.6682, 0.598], ["N", 0.8329, 0.0001, 0.5958], ["N", 0.6688, 0.1698, 0.5968], ["N", 0.8342, 0.5035, 0.5954], ["N", 0.9968, 0.8297, 0.595], ["N", 0.9987, 0.3342, 0.5963], ["Ga", 0.1669, 0.6653, 0.5541], ["Ga", 0.3331, 0.0012, 0.5529], ["Ga", 0.1662, 0.1669, 0.5538], ["Ga", 0.334, 0.5016, 0.5547], ["Ga", 0.4999, 0.8331, 0.5542], ["Ga", 0.5007, 0.3354, 0.5541], ["Ga", 0.6666, 0.6662, 0.5549], ["Ga", 0.8328, 0.9998, 0.5537], ["Ga", 0.6675, 0.1673, 0.5539], ["Ga", 0.8339, 0.501, 0.5536], ["Ga", 0.9988, 0.832, 0.5532], ["Ga", 0.9999, 0.3335, 0.5539], ["N", 0.0, 0.5, 0.5401], ["N", 0.1667, 0.8333, 0.5401], ["N", 0.0, 0.0, 0.5401], ["N", 0.1667, 0.3333, 0.5401], ["N", 0.3333, 0.6667, 0.5401], ["N", 0.3333, 0.1667, 0.5401], ["N", 0.5, 0.5, 0.5401], ["N", 0.6667, 0.8333, 0.5401], ["N", 0.5, 0.0, 0.5401], ["N", 0.6667, 0.3333, 0.5401], ["N", 0.8333, 0.6667, 0.5401], ["N", 0.8333, 0.1667, 0.5401], ["Ga", 0.0, 0.5, 0.4975], ["Ga", 0.1667, 0.8333, 0.4975], ["Ga", 0.0, 0.0, 0.4975], ["Ga", 0.1667, 0.3333, 0.4975], ["Ga", 0.3333, 0.6667, 0.4975], ["Ga", 0.3333, 0.1667, 0.4975], ["Ga", 0.5, 0.5, 0.4975], ["Ga", 0.6667, 0.8333, 0.4975], ["Ga", 0.5, 0.0, 0.4975], ["Ga", 0.6667, 0.3333, 0.4975], ["Ga", 0.8333, 0.6667, 0.4975], ["Ga", 0.8333, 0.1667, 0.4975], ["N", 0.1667, 0.6667, 0.4835], ["N", 0.3333, 1.0, 0.4835], ["N", 0.1667, 0.1667, 0.4835], ["N", 0.3333, 0.5, 0.4835], ["N", 0.5, 0.8333, 0.4835], ["N", 0.5, 0.3333, 0.4835], ["N", 0.6667, 0.6667, 0.4835], ["N", 0.8333, 1.0, 0.4835], ["N", 0.6667, 0.1667, 0.4835], ["N", 0.8333, 0.5, 0.4835], ["N", 0.0, 0.8333, 0.4835], ["N", 1.0, 0.3333, 0.4835], ["Ga", 0.1667, 0.6667, 0.441], ["Ga", 0.3333, 1.0, 0.441], ["Ga", 0.1667, 0.1667, 0.441], ["Ga", 0.3333, 0.5, 0.441], ["Ga", 0.5, 0.8333, 0.441], ["Ga", 0.5, 0.3333, 0.441], ["Ga", 0.6667, 0.6667, 0.441], ["Ga", 0.8333, 1.0, 0.441], ["Ga", 0.6667, 0.1667, 0.441], ["Ga", 0.8333, 0.5, 0.441], ["Ga", 0.0, 0.8333, 0.441], ["Ga", 1.0, 0.3333, 0.441], ["N", 0.0, 0.5, 0.427], ["N", 0.1667, 0.8333, 0.427], ["N", 0.0, 0.0, 0.427], ["N", 0.1667, 0.3333, 0.427], ["N", 0.3333, 0.6667, 0.427], ["N", 0.3333, 0.1667, 0.427], ["N", 0.5, 0.5, 0.427], ["N", 0.6667, 0.8333, 0.427], ["N", 0.5, 0.0, 0.427], ["N", 0.6667, 0.3333, 0.427], ["N", 0.8333, 0.6667, 0.427], ["N", 0.8333, 0.1667, 0.427], ["Ga", 0.0, 0.5, 0.3845], ["Ga", 0.1667, 0.8333, 0.3845], ["Ga", 0.0, 0.0, 0.3845], ["Ga", 0.1667, 0.3333, 0.3845], ["Ga", 0.3333, 0.6667, 0.3845], ["Ga", 0.3333, 0.1667, 0.3845], ["Ga", 0.5, 0.5, 0.3845], ["Ga", 0.6667, 0.8333, 0.3845], ["Ga", 0.5, 0.0, 0.3845], ["Ga", 0.6667, 0.3333, 0.3845], ["Ga", 0.8333, 0.6667, 0.3845], ["Ga", 0.8333, 0.1667, 0.3845], ["N", 0.1667, 0.6667, 0.3705], ["N", 0.3333, 1.0, 0.3705], ["N", 0.1667, 0.1667, 0.3705], ["N", 0.3333, 0.5, 0.3705], ["N", 0.5, 0.8333, 0.3705], ["N", 0.5, 0.3333, 0.3705], ["N", 0.6667, 0.6667, 0.3705], ["N", 0.8333, 1.0, 0.3705], ["N", 0.6667, 0.1667, 0.3705], ["N", 0.8333, 0.5, 0.3705], ["N", 0.0, 0.8333, 0.3705], ["N", 1.0, 0.3333, 0.3705], ["H", 0.3333, 1.0, 0.3483], ["H", 0.1667, 0.1667, 0.3483], ["H", 0.3333, 0.5, 0.3483], ["H", 0.5, 0.8333, 0.3483], ["H", 0.6667, 0.6667, 0.3483], ["H", 0.6667, 0.1667, 0.3483], ["H", 0.8333, 0.5, 0.3483], ["H", 0.0, 0.8333, 0.3483], ["H", 1.0, 0.3333, 0.3483], ["Ga", 0.0031, 0.4993, 0.0005], ["Ga", 0.1648, 0.8333, 0.9952], ["Ga", 0.0036, 0.0014, 0.0013], ["Ga", 0.1688, 0.333, 0.0025], ["Ga", 0.3387, 0.6671, 0.0014], ["Ga", 0.3374, 0.1689, 0.0016], ["Ga", 0.5097, 0.5025, 0.0004], ["Ga", 0.6771, 0.8342, 0.0021], ["Ga", 0.4989, 0.9893, 0.9992], ["Ga", 0.6675, 0.3268, 0.0007], ["Ga", 0.8405, 0.6668, 0.9987], ["Ga", 0.8292, 0.1637, 0.0001], ["N", 0.1704, 0.6682, 0.0132], ["N", 0.3352, 0.9981, 0.0121], ["N", 0.1696, 0.1666, 0.015], ["N", 0.3392, 0.4994, 0.0139], ["N", 0.5061, 0.8298, 0.0143], ["N", 0.5051, 0.3343, 0.0147], ["N", 0.674, 0.6668, 0.0146], ["N", 0.8384, 0.0034, 0.015], ["N", 0.6626, 0.1592, 0.0143], ["N", 0.8348, 0.4967, 0.0129], ["N", 0.0022, 0.8343, 0.0137], ["N", 0.9986, 0.3297, 0.014], ["Ga", 0.167, 0.6678, 0.0559], ["Ga", 0.3331, 0.9987, 0.0555], ["Ga", 0.1669, 0.1662, 0.0572], ["Ga", 0.3348, 0.5003, 0.0567], ["Ga", 0.501, 0.8333, 0.0569], ["Ga", 0.5008, 0.3337, 0.0568], ["Ga", 0.6681, 0.6666, 0.0567], ["Ga", 0.8344, 0.0009, 0.057], ["Ga", 0.6658, 0.1654, 0.0566], ["Ga", 0.8334, 0.4999, 0.0561], ["Ga", 0.0006, 0.8331, 0.056], ["Ga", 0.9991, 0.3326, 0.0567], ["N", 0.0, 0.5, 0.0704], ["N", 0.1667, 0.8333, 0.0704], ["N", 0.0, 0.0, 0.0704], ["N", 0.1667, 0.3333, 0.0704], ["N", 0.3333, 0.6667, 0.0704], ["N", 0.3333, 0.1667, 0.0704], ["N", 0.5, 0.5, 0.0704], ["N", 0.6667, 0.8333, 0.0704], ["N", 0.5, 0.0, 0.0704], ["N", 0.6667, 0.3333, 0.0704], ["N", 0.8333, 0.6667, 0.0704], ["N", 0.8333, 0.1667, 0.0704], ["Ga", 0.0, 0.5, 0.113], ["Ga", 0.1667, 0.8333, 0.113], ["Ga", 0.0, 0.0, 0.113], ["Ga", 0.1667, 0.3333, 0.113], ["Ga", 0.3333, 0.6667, 0.113], ["Ga", 0.3333, 0.1667, 0.113], ["Ga", 0.5, 0.5, 0.113], ["Ga", 0.6667, 0.8333, 0.113], ["Ga", 0.5, 0.0, 0.113], ["Ga", 0.6667, 0.3333, 0.113], ["Ga", 0.8333, 0.6667, 0.113], ["Ga", 0.8333, 0.1667, 0.113], ["N", 0.1667, 0.6667, 0.127], ["N", 0.3333, 1.0, 0.127], ["N", 0.1667, 0.1667, 0.127], ["N", 0.3333, 0.5, 0.127], ["N", 0.5, 0.8333, 0.127], ["N", 0.5, 0.3333, 0.127], ["N", 0.6667, 0.6667, 0.127], ["N", 0.8333, 1.0, 0.127], ["N", 0.6667, 0.1667, 0.127], ["N", 0.8333, 0.5, 0.127], ["N", 0.0, 0.8333, 0.127], ["N", 1.0, 0.3333, 0.127], ["Ga", 0.1667, 0.6667, 0.1695], ["Ga", 0.3333, 1.0, 0.1695], ["Ga", 0.1667, 0.1667, 0.1695], ["Ga", 0.3333, 0.5, 0.1695], ["Ga", 0.5, 0.8333, 0.1695], ["Ga", 0.5, 0.3333, 0.1695], ["Ga", 0.6667, 0.6667, 0.1695], ["Ga", 0.8333, 1.0, 0.1695], ["Ga", 0.6667, 0.1667, 0.1695], ["Ga", 0.8333, 0.5, 0.1695], ["Ga", 0.0, 0.8333, 0.1695], ["Ga", 1.0, 0.3333, 0.1695], ["N", 0.0, 0.5, 0.1835], ["N", 0.1667, 0.8333, 0.1835], ["N", 0.0, 0.0, 0.1835], ["N", 0.1667, 0.3333, 0.1835], ["N", 0.3333, 0.6667, 0.1835], ["N", 0.3333, 0.1667, 0.1835], ["N", 0.5, 0.5, 0.1835], ["N", 0.6667, 0.8333, 0.1835], ["N", 0.5, 0.0, 0.1835], ["N", 0.6667, 0.3333, 0.1835], ["N", 0.8333, 0.6667, 0.1835], ["N", 0.8333, 0.1667, 0.1835], ["Ga", 0.0, 0.5, 0.226], ["Ga", 0.1667, 0.8333, 0.226], ["Ga", 0.0, 0.0, 0.226], ["Ga", 0.1667, 0.3333, 0.226], ["Ga", 0.3333, 0.6667, 0.226], ["Ga", 0.3333, 0.1667, 0.226], ["Ga", 0.5, 0.5, 0.226], ["Ga", 0.6667, 0.8333, 0.226], ["Ga", 0.5, 0.0, 0.226], ["Ga", 0.6667, 0.3333, 0.226], ["Ga", 0.8333, 0.6667, 0.226], ["Ga", 0.8333, 0.1667, 0.226], ["N", 0.1667, 0.6667, 0.24], ["N", 0.3333, 1.0, 0.24], ["N", 0.1667, 0.1667, 0.24], ["N", 0.3333, 0.5, 0.24], ["N", 0.5, 0.8333, 0.24], ["N", 0.5, 0.3333, 0.24], ["N", 0.6667, 0.6667, 0.24], ["N", 0.8333, 1.0, 0.24], ["N", 0.6667, 0.1667, 0.24], ["N", 0.8333, 0.5, 0.24], ["N", 0.0, 0.8333, 0.24], ["N", 1.0, 0.3333, 0.24], ["H", 0.3333, 1.0, 0.2622], ["H", 0.1667, 0.1667, 0.2622], ["H", 0.3333, 0.5, 0.2622], ["H", 0.5, 0.8333, 0.2622], ["H", 0.6667, 0.6667, 0.2622], ["H", 0.6667, 0.1667, 0.2622], ["H", 0.8333, 0.5, 0.2622], ["H", 0.0, 0.8333, 0.2622], ["H", 1.0, 0.3333, 0.2622], ["O", 0.1314, 0.4631, 0.7078], ["N", 0.9344, 0.454, 0.7571], ["O", 0.4659, 0.9024, 0.6959], ["O", 0.4628, 0.0281, 0.647], ["Al", 0.33, 0.8739, 0.6682], ["O", 0.8158, 0.7472, 0.9118], ["N", 0.4672, 0.4293, 0.7997], ["O", 0.3681, 0.632, 0.8172], ["Al", 0.2859, 0.9262, 0.929], ["O", 0.665, 0.3373, 0.6499], ["O", 0.6997, 0.419, 0.7768], ["O", 0.849, 0.6487, 0.8088], ["O", 0.3264, 0.7933, 0.9108], ["O", 0.3617, 0.2245, 0.6495], ["Al", 0.6098, 0.1234, 0.9396], ["Zr", 0.7397, 0.3459, 0.7367], ["Zr", 0.1045, 0.111, 0.73], ["Al", 0.0724, 0.3533, 0.8449], ["Al", 0.4941, 0.0434, 0.7194], ["Al", 0.6952, 0.6813, 0.943], ["Al", 0.2817, 0.4703, 0.7257], ["O", 0.9182, 0.9267, 0.8646], ["Al", 0.1294, 0.5639, 0.7689], ["O", 0.5064, 0.2621, 0.7445], ["Al", 0.2206, 0.8703, 0.7369], ["O", 0.1766, 0.8374, 0.6462], ["O", 0.4106, 0.0362, 0.8663], ["O", 0.9959, 0.2212, 0.8723], ["Zr", 0.2978, 0.2132, 0.8246], ["O", 0.5773, 0.8761, 0.8597], ["Zr", 0.7094, 0.9689, 0.7461], ["O", 0.0009, 0.6214, 0.9082], ["O", 0.6368, 0.0364, 0.9087], ["Al", 0.5154, 0.3188, 0.7791], ["N", 0.4379, 0.1103, 0.924], ["Al", 0.3229, 0.4718, 0.7985], ["O", 0.6232, 0.0775, 0.8023], ["O", 0.1484, 0.5302, 0.8565], ["O", 0.2055, 0.0854, 0.8608], ["Al", 0.75, 0.2211, 0.8252], ["O", 0.564, 0.5139, 0.9609], ["O", 0.158, 0.9836, 0.7453], ["Al", 0.3257, 0.3561, 0.6668], ["O", 0.9584, 0.4618, 0.6495], ["O", 0.7286, 0.8418, 0.9626], ["Al", 0.4573, 0.7926, 0.9347], ["O", 0.574, 0.8251, 0.7712], ["O", 0.1761, 0.347, 0.9608], ["N", 0.1891, 0.3202, 0.821], ["O", 0.465, 0.5181, 0.6533], ["O", 0.337, 0.2303, 0.9632], ["O", 0.1606, 0.2269, 0.7657], ["Zr", 0.3872, 0.2058, 0.8926], ["Al", 0.1909, 0.5035, 0.9482], ["O", 0.4707, 0.322, 0.8519], ["Al", 0.964, 0.461, 0.9242], ["O", 0.8602, 0.1515, 0.6502], ["O", 0.4986, 0.9471, 0.9585], ["O", 0.8466, 0.67, 0.9584], ["Al", 0.2279, 0.6768, 0.8285], ["Al", 0.841, 0.0122, 0.9472], ["O", 0.1473, 0.9, 0.9027], ["O", 0.6754, 0.8429, 0.6511], ["O", 0.3556, 0.7318, 0.6525], ["N", 0.1663, 0.6928, 0.742], ["Al", 0.8126, 0.4826, 0.6736], ["Zr", 0.5525, 0.8283, 0.8149], ["O", 0.9704, 0.9232, 0.7019], ["O", 0.7162, 0.1554, 0.8608], ["Al", 0.481, 0.3213, 0.7119], ["O", 0.028, 0.4888, 0.9608], ["Al", 0.5015, 0.1935, 0.6597], ["O", 0.631, 0.2827, 0.9609], ["Al", 0.2261, 0.9307, 0.8683], ["Al", 0.8239, 0.1672, 0.8923], ["O", 0.9264, 0.2634, 0.8177], ["Al", 0.5108, 0.3349, 0.9466], ["Zr", 0.7114, 0.8055, 0.8829], ["O", 0.1875, 0.7648, 0.8572], ["O", 0.9095, 0.0513, 0.755], ["Zr", 0.636, 0.4963, 0.8294], ["O", 0.871, 0.0357, 0.9088], ["O", 0.6681, 0.1265, 0.7341], ["O", 0.4324, 0.6142, 0.7124], ["O", 0.4767, 0.1642, 0.6965], ["O", 0.3725, 0.8553, 0.8111], ["O", 0.8481, 0.6446, 0.6514], ["O", 0.0117, 0.0579, 0.9612], ["Al", 0.8797, 0.5089, 0.7949], ["O", 0.7811, 0.1231, 0.9607], ["O", 0.1413, 0.5005, 0.9125], ["Zr", 0.9974, 0.3295, 0.6755], ["O", 0.7932, 0.9416, 0.8078], ["O", 0.0697, 0.0212, 0.8112], ["O", 0.9572, 0.6247, 0.6965], ["O", 0.9802, 0.9497, 0.6476], ["O", 0.8337, 0.3015, 0.9138], ["O", 0.5706, 0.7354, 0.9186], ["Zr", 0.0241, 0.8102, 0.6759], ["Al", 0.1643, 0.6455, 0.8889], ["N", 0.6755, 0.6893, 0.845], ["N", 0.1475, 0.8415, 0.9558], ["Zr", 0.5104, 0.7476, 0.6819], ["O", 0.7696, 0.3924, 0.8257], ["O", 0.8591, 0.3695, 0.6991], ["O", 0.5076, 0.3846, 0.9108], ["O", 0.413, 0.1531, 0.7979], ["O", 0.6977, 0.8861, 0.7071], ["O", 0.9802, 0.1638, 0.6996], ["Zr", 0.8586, 0.9871, 0.6754], ["Al", 0.4445, 0.0119, 0.7902], ["O", 0.2526, 0.4982, 0.7645], ["Al", 0.0318, 0.5518, 0.7203], ["Al", 0.5538, 0.0133, 0.8744], ["Al", 0.1757, 0.196, 0.9473], ["O", 0.0833, 0.591, 0.804], ["O", 0.6668, 0.4351, 0.7041], ["Zr", 0.8805, 0.8387, 0.8239], ["Zr", 0.0037, 0.1461, 0.7951], ["Al", 0.992, 0.7567, 0.9298], ["O", 0.2241, 0.8885, 0.6972], ["Al", 0.0361, 0.0875, 0.8847], ["N", 0.3121, 0.323, 0.7073], ["O", 0.3453, 0.6522, 0.96], ["O", 0.1698, 0.3402, 0.651], ["O", 0.3989, 0.9725, 0.7519], ["O", 0.1825, 0.1771, 0.9098]]}, "structure_after_r2scan": {"lattice_angstrom": [[9.567, 5.524, 0.0], [-9.567, 5.524, 0.0], [0.0, 0.0, 45.959]], "sites_fractional": [["Ga", 0.9941, 0.4984, 0.611], ["Ga", 0.1642, 0.8339, 0.6071], ["Ga", 0.9964, 0.9941, 0.6088], ["Ga", 0.1631, 0.3364, 0.6102], ["Ga", 0.3316, 0.6733, 0.6128], ["Ga", 0.3308, 0.1735, 0.6091], ["Ga", 0.4967, 0.5061, 0.6138], ["Ga", 0.6659, 0.835, 0.6107], ["Ga", 0.495, 0.0034, 0.6086], ["Ga", 0.6695, 0.3391, 0.6093], ["Ga", 0.8316, 0.6646, 0.612], ["Ga", 0.8328, 0.1645, 0.6106], ["N", 0.164, 0.6637, 0.5968], ["N", 0.3295, 0.0058, 0.5948], ["N", 0.162, 0.1677, 0.5969], ["N", 0.3309, 0.5055, 0.5976], ["N", 0.4987, 0.8367, 0.597], ["N", 0.5006, 0.3407, 0.5968], ["N", 0.6648, 0.6667, 0.5981], ["N", 0.8315, 0.9989, 0.5959], ["N", 0.667, 0.1683, 0.597], ["N", 0.8325, 0.502, 0.5957], ["N", 0.9951, 0.8283, 0.5951], ["N", 0.9969, 0.3329, 0.5965], ["Ga", 0.1665, 0.6651, 0.5542], ["Ga", 0.3329, 0.0012, 0.5531], ["Ga", 0.166, 0.1669, 0.554], ["Ga", 0.3337, 0.5014, 0.5549], ["Ga", 0.4997, 0.8332, 0.5543], ["Ga", 0.5006, 0.3354, 0.5543], ["Ga", 0.6664, 0.6659, 0.555], ["Ga", 0.8327, 0.9998, 0.5539], ["Ga", 0.6673, 0.1672, 0.5541], ["Ga", 0.8337, 0.5009, 0.5538], ["Ga", 0.9985, 0.8319, 0.5534], ["Ga", 0.9997, 0.3334, 0.5542], ["N", 0.0, 0.5, 0.5401], ["N", 0.1667, 0.8333, 0.5401], ["N", 0.0, 0.0, 0.5401], ["N", 0.1667, 0.3333, 0.5401], ["N", 0.3333, 0.6667, 0.5401], ["N", 0.3333, 0.1667, 0.5401], ["N", 0.5, 0.5, 0.5401], ["N", 0.6667, 0.8333, 0.5401], ["N", 0.5, 0.0, 0.5401], ["N", 0.6667, 0.3333, 0.5401], ["N", 0.8333, 0.6667, 0.5401], ["N", 0.8333, 0.1667, 0.5401], ["Ga", 0.0, 0.5, 0.4975], ["Ga", 0.1667, 0.8333, 0.4975], ["Ga", 0.0, 0.0, 0.4975], ["Ga", 0.1667, 0.3333, 0.4975], ["Ga", 0.3333, 0.6667, 0.4975], ["Ga", 0.3333, 0.1667, 0.4975], ["Ga", 0.5, 0.5, 0.4975], ["Ga", 0.6667, 0.8333, 0.4975], ["Ga", 0.5, 0.0, 0.4975], ["Ga", 0.6667, 0.3333, 0.4975], ["Ga", 0.8333, 0.6667, 0.4975], ["Ga", 0.8333, 0.1667, 0.4975], ["N", 0.1667, 0.6667, 0.4835], ["N", 0.3333, 1.0, 0.4835], ["N", 0.1667, 0.1667, 0.4835], ["N", 0.3333, 0.5, 0.4835], ["N", 0.5, 0.8333, 0.4835], ["N", 0.5, 0.3333, 0.4835], ["N", 0.6667, 0.6667, 0.4835], ["N", 0.8333, 1.0, 0.4835], ["N", 0.6667, 0.1667, 0.4835], ["N", 0.8333, 0.5, 0.4835], ["N", 0.0, 0.8333, 0.4835], ["N", 1.0, 0.3333, 0.4835], ["Ga", 0.1667, 0.6667, 0.441], ["Ga", 0.3333, 1.0, 0.441], ["Ga", 0.1667, 0.1667, 0.441], ["Ga", 0.3333, 0.5, 0.441], ["Ga", 0.5, 0.8333, 0.441], ["Ga", 0.5, 0.3333, 0.441], ["Ga", 0.6667, 0.6667, 0.441], ["Ga", 0.8333, 1.0, 0.441], ["Ga", 0.6667, 0.1667, 0.441], ["Ga", 0.8333, 0.5, 0.441], ["Ga", 0.0, 0.8333, 0.441], ["Ga", 1.0, 0.3333, 0.441], ["N", 0.0, 0.5, 0.427], ["N", 0.1667, 0.8333, 0.427], ["N", 0.0, 0.0, 0.427], ["N", 0.1667, 0.3333, 0.427], ["N", 0.3333, 0.6667, 0.427], ["N", 0.3333, 0.1667, 0.427], ["N", 0.5, 0.5, 0.427], ["N", 0.6667, 0.8333, 0.427], ["N", 0.5, 0.0, 0.427], ["N", 0.6667, 0.3333, 0.427], ["N", 0.8333, 0.6667, 0.427], ["N", 0.8333, 0.1667, 0.427], ["Ga", 0.0, 0.5, 0.3845], ["Ga", 0.1667, 0.8333, 0.3845], ["Ga", 0.0, 0.0, 0.3845], ["Ga", 0.1667, 0.3333, 0.3845], ["Ga", 0.3333, 0.6667, 0.3845], ["Ga", 0.3333, 0.1667, 0.3845], ["Ga", 0.5, 0.5, 0.3845], ["Ga", 0.6667, 0.8333, 0.3845], ["Ga", 0.5, 0.0, 0.3845], ["Ga", 0.6667, 0.3333, 0.3845], ["Ga", 0.8333, 0.6667, 0.3845], ["Ga", 0.8333, 0.1667, 0.3845], ["N", 0.1667, 0.6667, 0.3705], ["N", 0.3333, 1.0, 0.3705], ["N", 0.1667, 0.1667, 0.3705], ["N", 0.3333, 0.5, 0.3705], ["N", 0.5, 0.8333, 0.3705], ["N", 0.5, 0.3333, 0.3705], ["N", 0.6667, 0.6667, 0.3705], ["N", 0.8333, 1.0, 0.3705], ["N", 0.6667, 0.1667, 0.3705], ["N", 0.8333, 0.5, 0.3705], ["N", 0.0, 0.8333, 0.3705], ["N", 1.0, 0.3333, 0.3705], ["H", 0.3333, 1.0, 0.3483], ["H", 0.1667, 0.1667, 0.3483], ["H", 0.3333, 0.5, 0.3483], ["H", 0.5, 0.8333, 0.3483], ["H", 0.6667, 0.6667, 0.3483], ["H", 0.6667, 0.1667, 0.3483], ["H", 0.8333, 0.5, 0.3483], ["H", 0.0, 0.8333, 0.3483], ["H", 1.0, 0.3333, 0.3483], ["Ga", 0.003, 0.4997, 0.0003], ["Ga", 0.1638, 0.8339, 0.9951], ["Ga", 0.0026, 0.0012, 0.0012], ["Ga", 0.1685, 0.333, 0.0023], ["Ga", 0.3381, 0.6671, 0.0011], ["Ga", 0.3364, 0.1689, 0.0017], ["Ga", 0.5089, 0.5016, 0.0], ["Ga", 0.6765, 0.834, 0.0021], ["Ga", 0.4987, 0.9898, 0.9991], ["Ga", 0.6669, 0.3268, 0.0006], ["Ga", 0.8396, 0.6667, 0.9986], ["Ga", 0.8287, 0.1635, 0.0001], ["N", 0.1703, 0.6686, 0.0132], ["N", 0.3353, 0.9985, 0.0123], ["N", 0.1687, 0.1668, 0.0151], ["N", 0.3388, 0.4995, 0.0138], ["N", 0.5056, 0.8297, 0.0142], ["N", 0.5047, 0.3343, 0.0148], ["N", 0.6731, 0.6663, 0.0146], ["N", 0.8378, 0.0032, 0.0152], ["N", 0.6624, 0.1595, 0.0144], ["N", 0.8348, 0.4967, 0.0129], ["N", 0.0012, 0.8343, 0.0138], ["N", 0.9986, 0.33, 0.0139], ["Ga", 0.167, 0.6679, 0.0557], ["Ga", 0.333, 0.9988, 0.0554], ["Ga", 0.1666, 0.1663, 0.0572], ["Ga", 0.3348, 0.5003, 0.0565], ["Ga", 0.5009, 0.8333, 0.0567], ["Ga", 0.5008, 0.3338, 0.0567], ["Ga", 0.668, 0.6665, 0.0566], ["Ga", 0.8343, 0.0009, 0.057], ["Ga", 0.6657, 0.1654, 0.0565], ["Ga", 0.8334, 0.4999, 0.056], ["Ga", 0.0004, 0.8332, 0.0559], ["Ga", 0.9991, 0.3327, 0.0565], ["N", 0.0, 0.5, 0.0704], ["N", 0.1667, 0.8333, 0.0704], ["N", 0.0, 0.0, 0.0704], ["N", 0.1667, 0.3333, 0.0704], ["N", 0.3333, 0.6667, 0.0704], ["N", 0.3333, 0.1667, 0.0704], ["N", 0.5, 0.5, 0.0704], ["N", 0.6667, 0.8333, 0.0704], ["N", 0.5, 0.0, 0.0704], ["N", 0.6667, 0.3333, 0.0704], ["N", 0.8333, 0.6667, 0.0704], ["N", 0.8333, 0.1667, 0.0704], ["Ga", 0.0, 0.5, 0.113], ["Ga", 0.1667, 0.8333, 0.113], ["Ga", 0.0, 0.0, 0.113], ["Ga", 0.1667, 0.3333, 0.113], ["Ga", 0.3333, 0.6667, 0.113], ["Ga", 0.3333, 0.1667, 0.113], ["Ga", 0.5, 0.5, 0.113], ["Ga", 0.6667, 0.8333, 0.113], ["Ga", 0.5, 0.0, 0.113], ["Ga", 0.6667, 0.3333, 0.113], ["Ga", 0.8333, 0.6667, 0.113], ["Ga", 0.8333, 0.1667, 0.113], ["N", 0.1667, 0.6667, 0.127], ["N", 0.3333, 1.0, 0.127], ["N", 0.1667, 0.1667, 0.127], ["N", 0.3333, 0.5, 0.127], ["N", 0.5, 0.8333, 0.127], ["N", 0.5, 0.3333, 0.127], ["N", 0.6667, 0.6667, 0.127], ["N", 0.8333, 1.0, 0.127], ["N", 0.6667, 0.1667, 0.127], ["N", 0.8333, 0.5, 0.127], ["N", 0.0, 0.8333, 0.127], ["N", 1.0, 0.3333, 0.127], ["Ga", 0.1667, 0.6667, 0.1695], ["Ga", 0.3333, 1.0, 0.1695], ["Ga", 0.1667, 0.1667, 0.1695], ["Ga", 0.3333, 0.5, 0.1695], ["Ga", 0.5, 0.8333, 0.1695], ["Ga", 0.5, 0.3333, 0.1695], ["Ga", 0.6667, 0.6667, 0.1695], ["Ga", 0.8333, 1.0, 0.1695], ["Ga", 0.6667, 0.1667, 0.1695], ["Ga", 0.8333, 0.5, 0.1695], ["Ga", 0.0, 0.8333, 0.1695], ["Ga", 1.0, 0.3333, 0.1695], ["N", 0.0, 0.5, 0.1835], ["N", 0.1667, 0.8333, 0.1835], ["N", 0.0, 0.0, 0.1835], ["N", 0.1667, 0.3333, 0.1835], ["N", 0.3333, 0.6667, 0.1835], ["N", 0.3333, 0.1667, 0.1835], ["N", 0.5, 0.5, 0.1835], ["N", 0.6667, 0.8333, 0.1835], ["N", 0.5, 0.0, 0.1835], ["N", 0.6667, 0.3333, 0.1835], ["N", 0.8333, 0.6667, 0.1835], ["N", 0.8333, 0.1667, 0.1835], ["Ga", 0.0, 0.5, 0.226], ["Ga", 0.1667, 0.8333, 0.226], ["Ga", 0.0, 0.0, 0.226], ["Ga", 0.1667, 0.3333, 0.226], ["Ga", 0.3333, 0.6667, 0.226], ["Ga", 0.3333, 0.1667, 0.226], ["Ga", 0.5, 0.5, 0.226], ["Ga", 0.6667, 0.8333, 0.226], ["Ga", 0.5, 0.0, 0.226], ["Ga", 0.6667, 0.3333, 0.226], ["Ga", 0.8333, 0.6667, 0.226], ["Ga", 0.8333, 0.1667, 0.226], ["N", 0.1667, 0.6667, 0.24], ["N", 0.3333, 1.0, 0.24], ["N", 0.1667, 0.1667, 0.24], ["N", 0.3333, 0.5, 0.24], ["N", 0.5, 0.8333, 0.24], ["N", 0.5, 0.3333, 0.24], ["N", 0.6667, 0.6667, 0.24], ["N", 0.8333, 1.0, 0.24], ["N", 0.6667, 0.1667, 0.24], ["N", 0.8333, 0.5, 0.24], ["N", 0.0, 0.8333, 0.24], ["N", 1.0, 0.3333, 0.24], ["H", 0.3333, 1.0, 0.2622], ["H", 0.1667, 0.1667, 0.2622], ["H", 0.3333, 0.5, 0.2622], ["H", 0.5, 0.8333, 0.2622], ["H", 0.6667, 0.6667, 0.2622], ["H", 0.6667, 0.1667, 0.2622], ["H", 0.8333, 0.5, 0.2622], ["H", 0.0, 0.8333, 0.2622], ["H", 1.0, 0.3333, 0.2622], ["O", 0.1248, 0.4588, 0.7083], ["N", 0.9269, 0.4527, 0.7573], ["O", 0.462, 0.8996, 0.696], ["O", 0.4587, 0.0261, 0.6474], ["Al", 0.3258, 0.871, 0.6685], ["O", 0.8166, 0.7498, 0.9124], ["N", 0.4609, 0.4281, 0.7999], ["O", 0.3652, 0.6351, 0.8173], ["Al", 0.2831, 0.9271, 0.9289], ["O", 0.6614, 0.3346, 0.6501], ["O", 0.6922, 0.4138, 0.7781], ["O", 0.8461, 0.648, 0.8081], ["O", 0.3234, 0.7932, 0.9111], ["O", 0.3591, 0.2245, 0.6498], ["Al", 0.6054, 0.122, 0.9396], ["Zr", 0.7333, 0.3442, 0.7373], ["Zr", 0.0991, 0.1071, 0.7302], ["Al", 0.0681, 0.353, 0.8449], ["Al", 0.4894, 0.0404, 0.7195], ["Al", 0.6932, 0.6801, 0.9429], ["Al", 0.2763, 0.4683, 0.7261], ["O", 0.9142, 0.9268, 0.8648], ["Al", 0.1247, 0.5632, 0.7691], ["O", 0.503, 0.264, 0.7446], ["Al", 0.2149, 0.8662, 0.737], ["O", 0.1726, 0.8338, 0.6465], ["O", 0.4085, 0.0346, 0.8672], ["O", 0.9934, 0.2222, 0.8726], ["Zr", 0.2909, 0.2121, 0.8244], ["O", 0.5749, 0.8739, 0.8597], ["Zr", 0.7052, 0.9654, 0.7454], ["O", 0.9994, 0.6221, 0.9082], ["O", 0.6335, 0.0354, 0.909], ["Al", 0.5077, 0.3185, 0.779], ["N", 0.4352, 0.1136, 0.9247], ["Al", 0.3194, 0.4736, 0.7989], ["O", 0.6145, 0.0744, 0.8035], ["O", 0.145, 0.5301, 0.8564], ["O", 0.2023, 0.0844, 0.8608], ["Al", 0.7455, 0.2195, 0.8256], ["O", 0.5622, 0.5113, 0.9609], ["O", 0.151, 0.9787, 0.7454], ["Al", 0.3208, 0.3551, 0.6671], ["O", 0.9543, 0.4589, 0.6498], ["O", 0.7293, 0.8412, 0.9629], ["Al", 0.4555, 0.7929, 0.9345], ["O", 0.5693, 0.8264, 0.771], ["O", 0.1752, 0.3469, 0.9607], ["N", 0.1854, 0.3214, 0.8213], ["O", 0.4606, 0.5174, 0.6534], ["O", 0.3339, 0.2299, 0.9637], ["O", 0.1557, 0.2215, 0.7661], ["Zr", 0.385, 0.2055, 0.8922], ["Al", 0.1906, 0.5031, 0.9477], ["O", 0.4669, 0.3185, 0.8517], ["Al", 0.9629, 0.4621, 0.9241], ["O", 0.8558, 0.1489, 0.6504], ["O", 0.4962, 0.9466, 0.9587], ["O", 0.8448, 0.6683, 0.9586], ["Al", 0.2232, 0.6765, 0.8284], ["Al", 0.839, 0.0112, 0.9471], ["O", 0.1449, 0.9002, 0.9027], ["O", 0.6715, 0.8401, 0.651], ["O", 0.3516, 0.7293, 0.6526], ["N", 0.1625, 0.6901, 0.7419], ["Al", 0.8078, 0.48, 0.674], ["Zr", 0.5476, 0.8345, 0.8143], ["O", 0.9643, 0.9191, 0.7019], ["O", 0.714, 0.1541, 0.8612], ["Al", 0.4757, 0.32, 0.7119], ["O", 0.0287, 0.4896, 0.9607], ["Al", 0.4978, 0.1914, 0.6601], ["O", 0.6286, 0.2808, 0.9612], ["Al", 0.2234, 0.9307, 0.8683], ["Al", 0.8223, 0.1674, 0.8926], ["O", 0.921, 0.2605, 0.8179], ["Al", 0.5061, 0.3287, 0.9461], ["Zr", 0.7094, 0.8033, 0.8829], ["O", 0.184, 0.7648, 0.8573], ["O", 0.9036, 0.0471, 0.7554], ["Zr", 0.633, 0.4917, 0.829], ["O", 0.8695, 0.0373, 0.9091], ["O", 0.6628, 0.1235, 0.7345], ["O", 0.4273, 0.6117, 0.7127], ["O", 0.4718, 0.1618, 0.6969], ["O", 0.3648, 0.8563, 0.8109], ["O", 0.8438, 0.6421, 0.6517], ["O", 0.01, 0.059, 0.9615], ["Al", 0.875, 0.5068, 0.795], ["O", 0.7787, 0.1208, 0.9611], ["O", 0.1392, 0.5006, 0.9123], ["Zr", 0.9918, 0.3265, 0.6763], ["O", 0.7856, 0.9378, 0.8087], ["O", 0.0648, 0.022, 0.8121], ["O", 0.9522, 0.6221, 0.6969], ["O", 0.9781, 0.9487, 0.6477], ["O", 0.8324, 0.3019, 0.9141], ["O", 0.5696, 0.7352, 0.9192], ["Zr", 0.0204, 0.8073, 0.6764], ["Al", 0.1622, 0.6456, 0.8887], ["N", 0.6778, 0.6831, 0.8463], ["N", 0.1448, 0.8447, 0.9559], ["Zr", 0.506, 0.7426, 0.6818], ["O", 0.7684, 0.3914, 0.8264], ["O", 0.8534, 0.3667, 0.6996], ["O", 0.5037, 0.3837, 0.9107], ["O", 0.4065, 0.1527, 0.7975], ["O", 0.6925, 0.8801, 0.7067], ["O", 0.9716, 0.159, 0.7], ["Zr", 0.8537, 0.9836, 0.6753], ["Al", 0.4379, 0.0125, 0.79], ["O", 0.2462, 0.4949, 0.7648], ["Al", 0.026, 0.5494, 0.7208], ["Al", 0.5522, 0.0113, 0.8745], ["Al", 0.1738, 0.1951, 0.9471], ["O", 0.0774, 0.5881, 0.8042], ["O", 0.6613, 0.4343, 0.7038], ["Zr", 0.8749, 0.8347, 0.8241], ["Zr", 0.9981, 0.1438, 0.7953], ["Al", 0.9899, 0.7583, 0.9294], ["O", 0.2198, 0.8869, 0.6973], ["Al", 0.033, 0.0878, 0.8844], ["N", 0.3064, 0.3209, 0.7076], ["O", 0.3441, 0.6521, 0.9599], ["O", 0.1651, 0.3388, 0.6512], ["O", 0.3933, 0.9721, 0.7519], ["O", 0.1791, 0.1763, 0.9097]]}, "definitions": "The barrier for holes is the channel's valence edge less the insulator's, and that for electrons is the insulator's conduction edge less the channel's. By our own rule, the glass's valence edge passes over one filled level for every 20 anions, which in oxides usually puts it 0.2 to 0.7 eV under the highest, and with nitrogen can put it further. Its conduction edge passes over up to as many empty levels that are spread over fewer than ten atoms.", "run_times": ["r²SCAN and HSE06 on the channel's crystal (4 atoms): 11 s on 16 vCPUs (Intel Xeon).", "melt, quench and vibrations of the glass with PET-MAD, 6 runs (113 atoms): 2,261 to 6,283 s each on 4 vCPUs (AMD EPYC).", "r²SCAN relaxation of the glass in the DFT code, 6 runs (113 atoms): 131 to 214 s each on 16 vCPUs (AMD EPYC, Intel Xeon).", "levels of the glass in the DFT code, once with HSE06 and twice with dielectric-dependent PBE0, 6 runs (113 atoms): 205 to 274 s each on 16 vCPUs (Intel Xeon).", "melt and quench of the insulator on the channel with PET-MAD, 10 runs (295 atoms): 807 to 1,757 s each on 16 vCPUs (AMD EPYC, Intel Xeon).", "r²SCAN relaxation of the stack in the DFT code, 10 runs (385 atoms): 275 to 1,203 s each on 16 vCPUs (AMD EPYC, Intel Xeon)."]}